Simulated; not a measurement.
{"formula": "Lu(NH3)Cl3", "space_group": "P-1", "property": "relaxed structure and formation energy", "method": {"name": "r²SCAN+rVV10", "program": "dft", "known_error": "On molecular and organic crystals with hydrogen in our tests, none with a Hubbard U, it put 14 formation energies 0.1 eV per atom below their measured enthalpies, and made volumes 5% too small, on average. Its competing phases and elements may have used any of our builds. Put on one zero, their energies agreed within 0.13 meV per atom in nine of ten, but about one magnetic run in fifty ended in another state."}, "notes": ["A learned potential took the relaxation's first steps, and DFT finished it. No distortion of lower symmetry was looked for, except any that an order of spins or orbitals brings, so the crystal may be unstable against one.", "The hull is built from a list of measured and predicted phases of these elements, in the same method. Most of those were relaxed by a learned potential and then loosely by DFT, which in a few left the potential's cell as it was.", "The formation energy leaves out zero-point energy, which matters with so much hydrogen, and in our tests those of compounds rich in N–H bonds lay 0.06 to 0.19 eV per atom below their measured enthalpies.", "A label such as Lu1 counts that element's sites, in the structure's order.", "Our list of phases has no other structure of this formula, so none was compared.", "The gap in r²SCAN+rVV10 is typically 20 to 30% too narrow, by our tests."], "values": {"formation_energy_eV_per_atom": -1.566, "energy_above_hull_meV_per_atom": 0, "cohesive_energy_eV_per_atom": 4.11, "band_gap_eV": 5.41, "gap_is_direct": false, "least_direct_gap_eV": 5.42, "density_g_per_cm3": 3.52, "volume_Å3_per_atom": 17.57, "magnetic_order": "none", "dimensions_of_bonding": 1, "is_polar": false, "nearest_neighbours_Å": {"N–H": 1.02, "H–Cl": 2.32, "Lu–N": 2.34, "Lu–Cl": 2.49}, "neighbours": {"Lu1 and Lu2": "1 N at 2.34 Å and 5 Cl at 2.49 to 2.65 Å [LuNCl₅ octahedron, angles 83 to 96°]", "N1 and N2": "3 H at 1.02 Å and 1 Lu at 2.34 Å", "H1": "1 N at 1.02 Å, facing 1 Cl at 2.75 Å (N–H···Cl 135°)", "H2, H3, H4 and H5": "1 N at 1.02 Å, facing 1 Cl at 2.32 to 2.36 Å (N–H···Cl 173 to 176°)", "H6": "1 N at 1.02 Å, facing 1 Cl at 2.88 Å (N–H···Cl 127°)", "Cl1, Cl2, Cl5 and Cl6": "2 Lu at 2.58 to 2.65 Å (96 to 97° apart)", "Cl3 and Cl4": "2 H at 2.32 to 2.36 Å (bonded to other atoms) and 1 Lu at 2.49 Å"}, "shortest_distances_of_other_pairs_Å": {"Lu–Lu": 3.87}, "lowest_mixture_of_other_formulas": [{"formula": "Lu(NH3)2Cl3", "space_group": "P-1", "share_of_atoms": 0.75, "formation_energy_eV_per_atom": -1.207, "structure_is_by_analogy": true}, {"formula": "LuCl3", "space_group": "R-3", "share_of_atoms": 0.25, "formation_energy_eV_per_atom": -2.621, "structure_is_by_analogy": true}], "energy_above_that_mixture_meV_per_atom": -6}, "structure": {"cell": {"a": 7.072, "b": 9.276, "c": 9.301, "alpha": 72.12, "beta": 79.08, "gamma": 77.72}, "sites": [["Lu", "2i", 0.0834, 0.198, 0.4403], ["Lu", "2i", 0.4024, 0.3063, 0.0464], ["N", "2i", 0.3059, 0.285, 0.537], ["N", "2i", 0.2862, 0.8025, 0.0457], ["H", "2i", 0.1747, 0.7758, 0.0087], ["H", "2i", 0.2904, 0.4024, 0.5036], ["H", "2i", 0.2885, 0.2541, 0.6536], ["H", "2i", 0.2587, 0.7685, 0.1622], ["H", "2i", 0.2664, 0.92, 0.015], ["H", "2i", 0.4488, 0.2465, 0.5043], ["Cl", "2i", 0.0885, 0.4266, 0.1971], ["Cl", "2i", 0.1078, 0.9509, 0.6676], ["Cl", "2i", 0.2136, 0.6709, 0.4303], ["Cl", "2i", 0.2242, 0.1879, 0.9173], ["Cl", "2i", 0.4008, 0.0744, 0.2884], ["Cl", "2i", 0.412, 0.5556, 0.8253]], "relaxed_in": "r²SCAN+rVV10", "before_relaxation": {"source": "a guess, made by putting other elements into another crystal's structure, and relaxing or resizing it with learned potentials", "space_group": "P-1", "cell": {"a": 7.239, "b": 9.478, "c": 9.534, "alpha": 72.68, "beta": 78.01, "gamma": 79.37}, "sites": [["Lu", "2i", 0.0768, 0.1998, 0.4423], ["Lu", "2i", 0.3991, 0.3068, 0.0489], ["N", "2i", 0.2822, 0.2958, 0.5433], ["N", "2i", 0.2958, 0.8012, 0.0474], ["H", "2i", 0.1854, 0.7728, 0.0152], ["H", "2i", 0.2624, 0.41, 0.5139], ["H", "2i", 0.2625, 0.2636, 0.6571], ["H", "2i", 0.2698, 0.7706, 0.1611], ["H", "2i", 0.28, 0.915, 0.016], ["H", "2i", 0.4233, 0.266, 0.5095], ["Cl", "2i", 0.0909, 0.4187, 0.2019], ["Cl", "2i", 0.0974, 0.9593, 0.6619], ["Cl", "2i", 0.2147, 0.6734, 0.4316], ["Cl", "2i", 0.2326, 0.1843, 0.9217], ["Cl", "2i", 0.3968, 0.0917, 0.2925], ["Cl", "2i", 0.409, 0.5523, 0.8373]]}}, "notes_on_the_results": {"notes": ["Through its 1 N and 5 Cl, each Lu shares edges with 2 Lu.", "The strongest bonds, judged by their lengths, form chains, and the shortest contact between those is H–Cl at 2.32 Å. Between atoms other than H it is N–Cl at 3.34 Å.", "The formation energy is relative to hcp Lu (ferromagnetic in r²SCAN+rVV10, unlike the real metal; the moments lower that metal by about 25 meV per Lu atom), N₂ molecules, H₂ molecules and Cl₂ molecules.", "The relaxed crystal is itself among the listed phases, one built by analogy with a form of ScNH₃Cl₃.", "No moments survive from a start with parallel spins.", "The band gap is indirect, from Γ to a point near k = (0.01, 0.19, 0.2). At their nearest, the two edges' k-points lie 0.16 Å⁻¹ apart. The least direct gap lies at a point near k = (0, 0.15, 0.13). Here k is in the reciprocal axes of the conventional cell."]}, "run_times": {"relaxation_and_ground_state": ["The learned potential PET-MAD, first guess at the structure, which DFT may not use (32 atoms): 18 s on 4 vCPUs (Intel Xeon).", "r²SCAN+rVV10 single point (32 atoms, 18 k-points, spin-polarised): 14 s on 16 vCPUs (Intel Xeon).", "r²SCAN+rVV10 relaxation, 2 runs (32 atoms): 24 s (72 k-points, 2 steps) and 34 s (18 k-points, 8 steps) on 16 vCPUs (Intel Xeon).", "r²SCAN+rVV10 single point with band energies, 2 runs (32 atoms, 24 k-points): 40 s (bands at 23 k-points) and 47 s (bands at 94 k-points) on 16 vCPUs (Intel Xeon).", "Together these used 44 vCPU-minutes."]}}